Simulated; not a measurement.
{"formula": "Cs2Au2Se3", "space_group": "C2/c", "property": "large polarons", "method": {"name": "r²SCAN+rVV10, by Fröhlich's model and Feynman's solution of it, from the band masses, the Born charges and the vibrations at Γ, with the response to a field in r²SCAN", "program": "dft", "known_error": "In our tests on six simple semiconductors and halides, the electrons' coupling lay within 20% of the value that follows from measurements in five (listed by Devreese, arXiv:cond-mat/0004497) and was half of it in CuCl (whose measured phonon we took from memory), and holes, edges of d or f bands and compounds of Pb, Bi or Po weren't tested."}, "notes": ["Spin–orbit coupling is left out. Where an edge is made of the levels of Au or Se, other than s levels, it can change that carrier's mass severalfold, and the other values change with the mass.", "Masses are in electron masses, at the polar phonons' energy from each band edge, and α is the Fröhlich coupling. The model leaves out short-range forces, which can trap a carrier whatever its α.", "Here k is in the reciprocal vectors of the cell that is given.", "The remaining notes are on the crystal's structure and ground state.", "The gap in r²SCAN+rVV10 is typically 20 to 30% too narrow, by our tests."], "caution": "Some of these results are doubtful; see the notes after them.", "structure": {"cell": {"a": 9.66, "b": 13.333, "c": 7.178, "beta": 89.56}, "sites": [["Cs", "8f", 0.2282, 0.3929, 0.1353], ["Au", "8f", 0.0664, 0.2021, 0.4566], ["Se", "4e", 0, 0.0675, 0.25], ["Se", "8f", 0.1107, 0.3413, 0.6654]], "relaxed_in": "r²SCAN+rVV10", "starting_structure": "a measured one from the Crystallography Open Database"}, "values": {"electron_frohlich_coupling": null, "electron_polaron_binding_meV": null, "electron_polaron_mass_m_e": null, "hole_frohlich_coupling": null, "hole_polaron_binding_meV": null, "hole_polaron_mass_m_e": null, "mean_longitudinal_polar_phonon_meV": null}, "ground_state": {"method": "r²SCAN+rVV10", "program": "dft", "energy_above_hull_meV_per_atom": 10, "magnetic_order": "none"}, "notes_on_the_results": {"notes": ["A polar vibration is so soft that the coupling depends on small errors in the forces. The lowest polar one lies at 39 cm⁻¹, and its kinetic energy is 43% Cs, 35% Au and 22% Se. Adding (2.5 meV)² to the square of each vibration's energy changes the coupling by more than our limit of 8%.", "ε∞ is 5.34 and ε₀ is 7.79, and 1/ε∞ − 1/ε₀, as a mean over directions, is 0.0598. The longitudinal polar modes that screen most lie between 7 and 14 meV. Of all this, only ε∞ counts as a value.", "Electrons, at a point near k = (0.54, 0.02, −0.48): the conductivity mass is 0.82, and α uses ⟨√m⟩² = 1.1. Summed over the polar modes, α is 2.39, and with a mean phonon of 10 meV the length √(ħ/2mω) is 18.3 Å. The polaron is bound by 25.8 meV, and its mass is 1.6. With the band's anisotropy, the coupling is taken to add to the polaron's mass as α = 3.13 would in a round band. By direction and band, the masses run from about 0.37 to 6.0 or more, so one mass stands for them only roughly. None of these numbers for the electrons counts as a value, since they rest on that soft vibration.", "Holes, at a point near k = (0.51, 0, −0.4): the conductivity mass is 1.5, and α uses ⟨√m⟩² = 2.5. Summed over the polar modes, α is 3.59, and with a mean phonon of 10 meV the length √(ħ/2mω) is 12.1 Å. The polaron is bound by 39.6 meV, and its mass is 7.4. With the band's anisotropy, the coupling is taken to add to the polaron's mass as α = 5.53 would in a round band. By direction and band, the masses run from about 0.55 to 11 or more, so one mass stands for them only roughly. The polaron's mass is unsure, since at so strong a coupling it rises steeply with any error in α, and the carrier may trap itself. None of these numbers for the holes counts as a value, since they rest on that soft vibration."]}, "run_times": {"this_property": ["r²SCAN+rVV10 finite-difference Γ-point phonons with their ground state (14 atoms, 36 k-points): 3.5 min on 16 vCPUs (Intel Xeon).", "r²SCAN DFPT permittivity and Born charges with their ground state (14 atoms, 36 k-points, further k-points of its own for the field's response): 85 s on 16 vCPUs (Intel Xeon).", "r²SCAN+rVV10 single point with band energies, 2 runs (14 atoms, 24 k-points): 40 s (bands at 197 k-points) and 48 s (bands at 393 k-points) on 16 vCPUs (Intel Xeon).", "r²SCAN+rVV10 single point with band energies, 2 runs (14 atoms, 24 k-points, bands at 1 k-point): 12 s each on 4 vCPUs (Intel Xeon).", "Together these used 1.7 vCPU-hours."]}}